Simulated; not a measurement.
{"formula": "Yb2PdWO6", "space_group": "C2/m", "property": "relaxed structure and formation energy", "method": {"name": "r²SCAN+U (U = 3 eV on W)", "program": "dft", "known_error": "On oxides and halides with a U in our tests, it missed measured formation enthalpies by 0.03 eV per atom and volumes by 1% on average."}, "notes": ["A learned potential took the relaxation's first steps, and DFT finished it. No distortion of lower symmetry was looked for, except any that an order of spins or orbitals brings, so the crystal may be unstable against one.", "The values with spin–orbit coupling rest on a further run, with no atom moved and the spins started along c. All the others leave it out.", "The hull is built from a list of measured and predicted phases of these elements, in the same method. Most of those were relaxed by a learned potential and then loosely by DFT, which in a few left the potential's cell as it was.", "The energies of the metals with a U, and of O₂, F₂ and Cl₂, each have a shift that is fitted to measured formation enthalpies.", "The states at the Fermi level are averaged over about 0.1 eV.", "A label such as O1 counts that element's sites, in the structure's order.", "The formation energy is relative to fcc Yb, fcc Pd (ferromagnetic in r²SCAN, unlike the real metal; the moments lower that metal by about 10 meV per Pd atom), W's fitted energy and O₂'s fitted energy.", "Our list of phases has no other structure of this formula, so none was compared.", "r²SCAN binds trivalent Yb too weakly, by about 0.6 eV for each Yb atom beyond its usual error, and divalent YbCl₂ by 0.4, in our tests against measurement. It also puts Yb's filled 4f levels too high, which narrows the gap of a compound of divalent Yb or closes it.", "The formation energy isn't corrected for spin–orbit coupling.", "r²SCAN+U can choose the wrong magnetic order, or give one to a crystal that really has none."], "caution": "Some of these results are doubtful; see the notes after them.", "structure": {"cell": {"a": 10.052, "b": 5.398, "c": 5.175, "beta": 112.12}, "sites": [["Yb", "4i", 0.2357, 0, 0.7136], ["Pd", "2a", 0, 0, 0], ["W", "2d", 0, 0.5, 0.5], ["O", "4i", 0.3328, 0, 0.1704], ["O", "8j", 0.0935, 0.2532, 0.353]], "relaxed_in": "r²SCAN+U (U = 3 eV on W)", "before_relaxation": {"source": "a calculated one from the Alexandria database", "space_group": "C2/m", "cell": {"a": 10.351, "b": 5.377, "c": 5.016, "beta": 112.49}, "sites": [["Yb", "4i", 0.236, 0, 0.7057], ["Pd", "2a", 0, 0, 0], ["W", "2d", 0, 0.5, 0.5], ["O", "4i", 0.3242, 0, 0.1874], ["O", "8j", 0.0845, 0.248, 0.3272]]}}, "values": {"formation_energy_eV_per_atom": -2.521, "energy_above_hull_meV_per_atom": 244, "band_gap_eV": 0.0, "states_at_fermi_level_per_eV_per_atom": 0.98, "unenhanced_sommerfeld_coefficient_mJ_per_K2_per_mol_of_atoms": 2.31, "density_g_per_cm3": 9.35, "volume_Å3_per_atom": 13.01, "magnetic_order": "ferromagnetic", "kind_of_order_is_decided_in_this_method": false, "net_moment_μB_per_formula_unit": 2.0, "band_gap_with_spin_orbit_eV": 0.0, "states_at_fermi_level_with_spin_orbit_per_eV_per_atom": 0.99, "dimensions_of_bonding": 3, "is_polar": false, "nearest_neighbours_Å": {"W–O": 1.89, "Pd–O": 2.19, "Yb–O": 2.19}, "neighbours": {"Yb": "7 O (5 at 2.19 to 2.32 and 2 at 2.90 Å), 1 Pd at 3.23 Å and 1 W at 3.24 Å [1 more O at 3.30 Å]", "Pd": "4 O at 2.19 Å and 2 Yb at 3.23 Å [PdO₄ square, angles 77 to 103°]", "W": "6 O (2 at 1.89 and 4 at 1.94 Å) [WO₆ octahedron, angles 87 to 93°]", "O1": "1 W at 1.89 Å and 3 Yb (1 at 2.19 and 2 at 2.90 Å)", "O2": "1 W at 1.94 Å, 1 Pd at 2.19 Å and 2 Yb at 2.30 and 2.32 Å"}, "shortest_distances_of_other_pairs_Å": {"Yb–Yb": 3.57, "Pd–W": 3.74}, "lowest_mixture_of_other_formulas": [{"formula": "Yb2WO6", "space_group": "P2/c", "share_of_atoms": 0.9, "formation_energy_eV_per_atom": -3.072, "structure_is_from": "the Materials Project"}, {"formula": "Pd", "share_of_atoms": 0.1}], "energy_above_that_mixture_meV_per_atom": 244}, "notes_on_the_results": {"notes": ["Through its 7 O, Yb shares edges with 4 Yb, 1 Pd and 3 W, and corners with 2 Yb, 2 Pd and 1 W. Through its 4 O, Pd shares edges with 2 Yb, and corners with 4 Yb and 4 W. Through its 6 O, W shares edges with 6 Yb, and corners with 2 Yb and 4 Pd.", "The magnetic order is undecided, since the lowest states are too close to rank with confidence.", "Occupations of the d shells' natural orbitals, out of 1 for each spin, with U = 3 eV on W: W, majority 0.40 × 2, 0.36, 0.35, 0.31 and minority 0.40, 0.39, 0.34, 0.33 × 2.", "The crystal comes out as a metal with its U, which suits insulators: a U favours moments, and an order of charges or orbitals that would open a gap can be missed."]}, "run_times": {"relaxation_and_ground_state": ["The learned potential PET-MAD, first guess at the structure, which DFT may not use (10 atoms): 9 s on 4 vCPUs (Intel Xeon).", "r²SCAN+U single point, 11 runs (10 atoms): from 28 s (135 k-points, light settings) to 2.8 min (135 k-points, spin-polarised, light settings) on 4 vCPUs (Intel Xeon), summing to 15 min.", "r²SCAN+U single point, 12 runs (spin-polarised): from 32 s (20 atoms, 81 k-points, light settings) to 7.3 min (20 atoms, 108 k-points, light settings) on 16 vCPUs (Intel Xeon), summing to 39 min.", "r²SCAN+U single point (20 atoms, 405 k-points, spin-polarised): 15 min on 32 vCPUs (Intel Xeon).", "r²SCAN+U relaxation, 2 runs (spin-polarised): 4.0 min (10 atoms, 336 k-points, 8 steps) and 6.2 min (20 atoms, 405 k-points, 5 steps) on 16 vCPUs (Intel Xeon).", "r²SCAN+U single point with band energies, 2 runs (10 atoms, 810 k-points, spin-polarised): 2.3 min (bands at 23 k-points) and 3.8 min (bands at 453 k-points) on 16 vCPUs (Intel Xeon).", "r²SCAN+U single point with density of states (10 atoms, 135 k-points, 1,080-point k-mesh for the density of states, spin-polarised): 46 s on 16 vCPUs (Intel Xeon).", "r²SCAN+U+SOC single point with density of states (10 atoms, 135 k-points, 1,080-point k-mesh for the density of states): 7.4 min on 16 vCPUs (Intel Xeon).", "Together these used 26 vCPU-hours."]}}